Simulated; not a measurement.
{"formula": "Li2Nb4O11", "space_group": "C2/c", "property": "elastic stiffness", "method": {"name": "r²SCAN, from the stresses under strains of about 1% with the atoms relaxed, at 0 K", "program": "dft", "known_error": "In our tests of r²SCAN on semiconductors and insulators without moments, the bulk modulus was typically 6% from the measured one (167 crystals), and the shear modulus 4%, mostly too high (57)."}, "notes": ["The constants are the independent ones, in Voigt's notation, with x along a and y in the plane of a and b.", "The first three moduli are a polycrystal's, as Hill's means of Reuss's and Voigt's bounds, and they give the sound speeds and the Debye temperature. The hydrostatic bulk modulus is a single crystal's, in the limit of zero pressure. The minimum conductivity is Cahill's estimate of what vibrations alone would carry in the same solid fully disordered, at high temperature, and isn't the crystal's.", "An elastically stable crystal can still have unstable vibrations.", "The remaining notes are on the crystal's structure and ground state.", "In a wide-gap oxide of Ti, V, Nb, Ta, Mo or W, the gap in r²SCAN is typically 0 to 15% below the measured edge of absorption, by our tests."], "caution": "Some of these results are doubtful; see the notes after them.", "values": {"bulk_modulus_GPa": 148, "shear_modulus_GPa": 52.4, "young_modulus_GPa": 141, "poisson_ratio": 0.34, "elastically_stable": true, "elastic_constants_GPa": {"C11": 170, "C12": 160, "C13": 87.0, "C22": 281, "C23": 81.1, "C33": 271, "C44": 85.1, "C55": 87.6, "C66": 19.9, "C15": 4.1, "C25": -15.3, "C35": 1.3, "C46": -7.7}, "density_g_per_cm3": 4.54, "hydrostatic_bulk_modulus_GPa": 144, "bulk_modulus_bounds_GPa": [144, 153], "shear_modulus_bounds_GPa": [40.1, 64.7], "universal_anisotropy_index": 3.1, "bulk_over_shear_modulus": 2.83, "young_moduli_along_x_y_z_GPa": [70.3, 125, 226], "linear_compressibilities_along_x_y_z_per_TPa": [4.36, 0.44, 2.16], "longitudinal_sound_speed_km_per_s": 6.94, "transverse_sound_speed_km_per_s": 3.4, "mean_sound_speed_km_per_s": 3.82, "debye_temperature_K": 495, "minimum_lattice_thermal_conductivity_W_per_m_K": 1.5}, "structure": {"cell": {"a": 10.968, "b": 6.156, "c": 12.712, "beta": 106.84}, "sites": [["Li", "8f", 0.1075, 0.2563, 0.5588], ["Nb", "4c", 0.25, 0.25, 0], ["Nb", "4e", 0, 0.617, 0.25], ["Nb", "8f", 0.1755, 0.0749, 0.2486], ["O", "4e", 0, 0.9913, 0.25], ["O", "8f", 0.077, 0.3374, 0.9079], ["O", "8f", 0.1152, 0.3656, 0.2474], ["O", "8f", 0.1576, 0.2532, 0.7206], ["O", "8f", 0.1693, 0.0731, 0.0935], ["O", "8f", 0.2465, 0.0093, 0.4058]], "relaxed_in": "r²SCAN", "starting_structure": "a calculated one from the Materials Project"}, "ground_state": {"method": "r²SCAN", "program": "dft", "energy_above_hull_meV_per_atom": 47, "magnetic_order": "none"}, "notes_on_the_results": {"notes": ["The crystal is so anisotropic that its polycrystal's shear modulus, and what follows from that, is only a rough guide."]}, "run_times": {"this_property": ["r²SCAN relaxation in a fixed cell for the elastic constants, 9 runs (34 atoms, 50 k-points): from 25 s (1 step) to 11 min (8 steps) on 4 vCPUs, summing to 22 min."]}}